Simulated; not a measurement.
{"formula": "Pa2NiSi3", "space_group": "Pmm2", "property": "electric field gradients and quadrupole couplings", "method": {"name": "r²SCAN", "program": "our DFT code", "known_error": "In our tests on 74 crystals, 83 quadrupole couplings of various elements lay typically 10% from the measured ones, and within 25% four times in five, though small ones can be far off."}, "notes": ["The gradients are for atoms at rest. Vzz is the tensor's principal value of largest size. A coupling is the size of eQVzz/h, for the isotope's tabulated quadrupole moment Q (Stone, IAEA, INDC(NDS)-0833, 2021). A site's number counts its element's sites in the structure's order.", "Spin–orbit coupling is left out, which can move the gradients at and beside Pa. In our tests it moved some heavy elements' by next to nothing, and Bi's in Bi₂Se₃ by over half.", "The gradient at Ni is less sure than the known error says. In our repeats of gradients over 0.3 × 10²¹ V/m² that passed our other checks, our DFT code's and VASP's sizes differed by over a quarter at 17 of 48 sites of Ni and 12 of 44 of Ir, against 4% of all others.", "The remaining notes are on the crystal's structure and ground state.", "Few compounds of Pa have been made, so a missing competing phase is likelier than usual.", "DFT can miss strong correlation in the 5f bands of protactinium, so the real states at the Fermi level may be quite different."], "caution": "Some of these results are doubtful; see the notes after them.", "values": {"sites": {"Pa1": {"Vzz_1e21_V_per_m2": null}, "Pa2": {"Vzz_1e21_V_per_m2": null}, "Ni": {"Vzz_1e21_V_per_m2": -1.49, "asymmetry": 0.16, "Vzz_axis": "along a", "isotope": "61Ni", "quadrupole_coupling_size_MHz": 5.82, "highest_NQR_line_MHz": 2.92}, "Si1": {"Vzz_1e21_V_per_m2": 3.03, "asymmetry": 0.27}, "Si2": {"Vzz_1e21_V_per_m2": -1.93, "asymmetry": 0.77}, "Si3": {"Vzz_1e21_V_per_m2": 2.85, "asymmetry": 0.62}}}, "structure": {"cell": {"a": 3.992, "b": 3.986, "c": 6.814}, "sites": [["Pa", "1a", 0, 0, 0], ["Pa", "1b", 0, 0.5, 0.4992], ["Ni", "1c", 0.5, 0, 0.6718], ["Si", "1c", 0.5, 0, 0.3453], ["Si", "1d", 0.5, 0.5, 0.1685], ["Si", "1d", 0.5, 0.5, 0.8249]], "relaxed_in": "r²SCAN", "starting_structure": "a calculated one from the Open Quantum Materials Database"}, "ground_state": {"method": "r²SCAN", "program": "our DFT code", "energy_above_hull_meV_per_atom": 14, "magnetic_order": "none"}, "notes_on_the_results": {"notes": ["In 10²¹ V/m², Vzz comes out as +7.42 (asymmetry 0.94) at Pa1 and +5.24 (asymmetry 0.03) at Pa2. That isn't given as a value, since the f shell may be partly filled, and this calculation can't be relied on for which of its orbitals are filled.", "By Löwdin's projections, Ni's d orbitals hold 8.78 electrons, and dxy + dx²−y² − (dxz + dyz)/2 − dz² is −0.08, with z along the axis of Vzz. These counts move charge from anions to cations, so they compare only between sites with like neighbours, and to about 0.03 electron. A positive imbalance makes Vzz more positive, but uneven p orbitals, which aren't counted, often outweigh it.", "At Si1, Si2 and Si3, a coarser mesh of k-points may change the gradient by up to a quarter, or by 0.04 × 10²¹ V/m² where it is small.", "Where the asymmetry is near 1, Vzz's sign and axis say little.", "The remaining notes are on the crystal's structure and ground state.", "The crystal lies 14 meV per atom above another structure of this formula, one built by analogy with a form of Th₂NiSi₃, in space group P-6m2."]}, "run_times": {"this_property": ["Our DFT code, r²SCAN single point with electric field gradients (6 atoms, 3,600 k-points): 66 s on 16 vCPUs (Intel Xeon).", "Our DFT code, r²SCAN single point with electric field gradients (6 atoms, 1,680 k-points): 63 s on 4 vCPUs (AMD EPYC).", "Our DFT code, r²SCAN single point (6 atoms, 810 k-points): 38 s on 4 vCPUs (AMD EPYC).", "Together these used 24 vCPU-minutes."]}}